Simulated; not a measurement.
{"formula": "Cs6PbBr8", "space_group": "R-3", "property": "relaxed structure and formation energy", "method": {"name": "r²SCAN+rVV10", "program": "dft"}, "notes": ["A learned potential took the relaxation's first steps, and DFT finished it. No distortion of lower symmetry was looked for, except any that an order of spins or orbitals brings, so the crystal may be unstable against one.", "The values with spin–orbit coupling rest on a further run, with no atom moved. All the others leave it out. In our tests on four compounds of Pb, formation energies lay 0.12 eV per atom below measured enthalpies on average without the coupling, and 0.03 below with it.", "The hull is built from a list of measured and predicted phases of these elements, in the same method. Most of those were relaxed by a learned potential and then loosely by DFT, which in a few left the potential's cell as it was.", "Without spin–orbit coupling, which lowers free atoms of Tl, Pb, Bi and Po, the cohesive energy is too high.", "A label such as Br1 counts that element's sites, in the structure's order.", "The formation energy is relative to bcc Cs, fcc Pb and solid Br₂.", "Our list of phases has no other structure of this formula, so none was compared.", "Without spin–orbit coupling, the gap in r²SCAN+rVV10 of a halide of Tl or Pb is typically about 10% too narrow.", "With spin–orbit coupling a gap in r²SCAN+rVV10 is usually too narrow, so it needn't be nearer the real one than the gap without."], "values": {"formation_energy_eV_per_atom": -1.84, "energy_above_hull_meV_per_atom": 31, "cohesive_energy_eV_per_atom": 3.15, "band_gap_eV": 4.46, "gap_is_direct": false, "least_direct_gap_eV": 4.48, "density_g_per_cm3": 4.23, "volume_Å3_per_atom": 43.05, "magnetic_order": "none", "formation_energy_with_spin_orbit_eV_per_atom": -1.819, "band_gap_with_spin_orbit_eV": 3.6, "least_direct_gap_with_spin_orbit_eV": 3.63, "dimensions_of_bonding": 3, "is_polar": false, "nearest_neighbours_Å": {"Pb–Br": 3.04, "Cs–Br": 3.59}, "neighbours": {"Cs": "7 Br at 3.59 to 3.77 Å", "Pb": "6 Br at 3.04 Å [PbBr₆ octahedron]", "Br1": "6 Cs (3 at 3.59 and 3 at 3.62 Å)", "Br2": "1 Pb at 3.04 Å and 5 Cs at 3.59 to 3.77 Å"}, "shortest_distances_of_other_pairs_Å": {"Cs–Cs": 4.0}, "lowest_mixture_of_other_formulas": [{"formula": "Cs4PbBr6", "space_group": "R-3c", "share_of_atoms": 0.733, "formation_energy_eV_per_atom": -1.802, "structure_is_from": "the Materials Project"}, {"formula": "CsBr", "space_group": "Pm-3m", "share_of_atoms": 0.267, "formation_energy_eV_per_atom": -2.06, "structure_is_from": "the Materials Project"}], "energy_above_that_mixture_meV_per_atom": 31}, "structure": {"cell": {"a": 10.367, "c": 20.815}, "sites": [["Cs", "18f", 0.0168, 0.407, 0.9187], ["Pb", "3a", 0, 0, 0], ["Br", "6c", 0, 0, 0.3442], ["Br", "18f", 0.0081, 0.2468, 0.082]], "relaxed_in": "r²SCAN+rVV10", "before_relaxation": {"source": "a calculated one from the Alexandria database", "space_group": "R-3", "cell": {"a": 10.618, "c": 21.335}, "sites": [["Cs", "18f", 0.0194, 0.4065, 0.9194], ["Pb", "3a", 0, 0, 0], ["Br", "6c", 0, 0, 0.3431], ["Br", "18f", 0.0104, 0.2422, 0.0817]]}}, "notes_on_the_results": {"notes": ["No moments survive from a start with parallel spins.", "The band gap is indirect, from a point near k = (0, 0, 0.97) to a point near k = (0.08, 0.38, 0.14). The least direct gap lies at a point near k = (0, 0, 1). Here k is in the reciprocal axes of the conventional cell."], "on_the_method": {"known_error": "On compounds with a large volume per atom in our tests, it missed measured formation enthalpies by 0.06 eV per atom and volumes by 1.7% on average. Its competing phases and elements may have used any of our builds. Put on one zero, their energies agreed within 0.13 meV per atom in nine of ten, but about one magnetic run in fifty ended in another state."}}, "run_times": {"relaxation_and_ground_state": ["The learned potential PET-MAD, first guess at the structure, which DFT may not use (15 atoms): 12 s on 4 vCPUs (AMD EPYC).", "r²SCAN+rVV10 single point (15 atoms, 3×3×3 k-mesh, spin-polarised): 12 s on 16 vCPUs (Intel Xeon).", "r²SCAN+rVV10 single point (15 atoms, 16 k-points): 10 s on 4 vCPUs (Intel Xeon).", "r²SCAN+rVV10 relaxation, 2 runs (15 atoms): 5 s (4×4×4 k-mesh, 2 steps) and 9 s (3×3×3 k-mesh, 5 steps) on 16 vCPUs.", "r²SCAN+rVV10 single point with band energies, 4 runs (15 atoms, 3×3×3 k-mesh): from 10 s (bands at 29 k-points) to 17 s (bands at 30 k-points) on 16 vCPUs (Intel Xeon), summing to 49 s.", "r²SCAN+rVV10+SOC single point with band energies, 2 runs (15 atoms, 16 k-points): 17 s (bands at 9 k-points) and 17 s (with a search for the band edges over many further k-points) on 16 vCPUs (Intel Xeon).", "Together these used 31 vCPU-minutes."]}}